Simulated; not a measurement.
{"formula": "Sc3Te", "space_group": "Pnma", "property": "magnetic ground state among collinear orders", "method": {"name": "r²SCAN", "program": "dft", "known_error": "On metals with no moment on V to Ni or in an f shell in our tests, it told rightly whether a magnet has a net moment or is an antiferromagnet in 4 of 7, gave moments to 7 of 18 that have no magnetic order, and made weak magnets' moments several times too large. Its competing phases and elements may have used any of our builds. Put on one zero, their energies agreed within 0.13 meV per atom in nine of ten, but about one magnetic run in fifty ended in another state."}, "notes": ["The moments are spins alone, and a site's is that within a sphere whose radius is about 0.4 of its atom's shortest bond.", "A label such as Sc2 counts that element's sites, in the structure's order.", "The values with spin–orbit coupling rest on a further run, with no atom moved and the spins started along c. All the others leave it out."], "caution": "Some of these results are doubtful; see the notes after them.", "values": {"magnetic_order": "antiferromagnetic", "kind_of_order_is_decided_in_this_method": true, "net_moment_μB_per_formula_unit": 0.0, "site_moments_μB": {"Sc2": [0.22, -0.22]}, "with_spin_orbit": {"sizes_of_spin_moments_μB": {"Sc": {"from": 0.02, "to": 0.22}}}, "without_it_on_the_same_k_points": {"sizes_of_spin_moments_μB": {"Sc": {"from": 0.02, "to": 0.22}}}, "list_of_orders": [{"order": "the ground state's order (spins opposed in none of the Sc2–Sc2 pairs at 3.19 Å, all at 3.21 Å, all at 5.45 Å, none at 5.47 Å and half of the bridged Sc2–Sc2 pairs at 5.56 Å)", "energy_meV_per_magnetic_atom": -9.5}, {"order": "parallel spins (0.1 μB on Sc)", "energy_meV_per_magnetic_atom": 0}, {"order": "no moments", "energy_meV_per_magnetic_atom": 2.7}]}, "structure": {"cell": {"a": 6.826, "b": 9.192, "c": 6.184}, "sites": [["Sc", "4c", 0.0169, 0.25, 0.1553], ["Sc", "8d", 0.1999, 0.0372, 0.6196], ["Te", "4c", 0.3775, 0.25, 0.9012]], "relaxed_in": "r²SCAN", "starting_structure": "a calculated one from the Alexandria database"}, "ground_state": {"method": "r²SCAN", "program": "dft", "energy_above_hull_meV_per_atom": 50}, "notes_on_the_results": {"notes": ["By their coarse meshes of k-points, the list's energies can be several meV off.", "Another structure of this formula, one from Alexandria in space group Cmcm, lies 30 meV per atom below the crystal.", "Spins are parallel out to 3.18 Å, and opposed in all of the Sc2–Sc2 pairs at 3.24 Å and in all at 3.77 Å. The spins form (001) layers 1.6 Å apart, two up and two down. The pairs that Te bridges at over 140° are Sc–Te–Sc at 5.58 Å (142°), all opposed. DFT often gives a metal weak moments that the real one lacks, so this one's may not be real.", "This is the lowest state found from ten collinear starts. The list's distances and energies, per magnetic atom, are from rougher runs with fewer k-points, on the structure relaxed from parallel spins. With the two compared states relaxed and with the full k-points, this state lies 10.1 meV per magnetic atom below parallel spins. The atoms that count as magnetic here are 2/3 of the Sc."]}}